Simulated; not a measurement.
{"formula": "BaSc2(SeO3)4", "space_group": "P-1", "property": "electronic permittivity and Born charges", "method": {"name": "HSE06 perturbation theory, with the ions held, on the structure from r²SCAN", "program": "dft", "known_error": "In our tests of HSE06 on 19 crystals without moments, the electronic permittivity was typically 2% from the measured one, and at worst 35% too low."}, "notes": ["Those differ slightly, which adds to the error of any difference between the runs, and can by itself fail a check.", "The indices and the reflectance, at normal incidence, hold well below the gap and above the vibrations, and the polarisability is by Clausius and Mossotti's relation. A single permittivity is a mean over directions, and the single index and the reflectance follow from the mean electronic permittivity. The principal indices are listed lowest first, and the birefringence is their spread.", "Tensors have x along a and y in the plane of a and b, and a Born tensor is that of the atom at its site's listed position, with a row for each direction of the field. An element's sites are numbered in the structure's order.", "The structure's stability wasn't tested in HSE06.", "The remaining notes are on the crystal's structure and ground state.", "The gap in r²SCAN is typically 20 to 30% too narrow, by our tests."], "caution": "Some of these results are doubtful; see the notes after them.", "values": {"electronic_permittivity": 3.16, "refractive_index": 1.78, "principal_refractive_indices": [1.707, 1.791, 1.832], "birefringence": 0.125, "reflectance_below_the_gap": 0.078, "electronic_polarisability_Å3_per_formula_unit": 30.1, "electronic_permittivity_tensor": [[3.35, 0.03, 0], [0.03, 2.96, 0.1], [0, 0.1, 3.17]], "born_charges_e": [{"site": "Ba", "mean": 2.7, "tensor": [[2.56, 0.02, 0.1], [-0.09, 2.67, -0.25], [-0.07, 0.03, 2.86]]}, {"site": "Sc1", "mean": 4.37, "tensor": [[4.38, 0.05, -0.09], [0.24, 4.45, 0.94], [0.13, -0.93, 4.29]]}, {"site": "Sc2", "mean": 4.17, "tensor": [[4.75, 0.02, -1.01], [0.21, 3.64, 0.14], [0.47, 0.51, 4.1]]}, {"site": "Se1", "mean": 2.87, "tensor": [[3.12, 0.27, 0.25], [0.5, 1.99, -0.6], [-0.19, -0.25, 3.5]]}, {"site": "Se2", "mean": 2.76, "tensor": [[3.54, 0.05, 0.15], [-0.15, 2.44, 0.83], [0.01, 0.89, 2.31]]}, {"site": "O1", "mean": -1.95, "tensor": [[-0.94, -0.25, 0.16], [-0.1, -2.61, 0.77], [0.09, 1.61, -2.3]]}, {"site": "O2", "mean": -1.87, "tensor": [[-2.1, -0.13, -1.02], [0.16, -1.48, -0.11], [-0.86, -0.55, -2.04]]}, {"site": "O3", "mean": -1.91, "tensor": [[-2.74, 1.2, 0.11], [0.75, -1.41, -0.18], [0.47, -0.32, -1.6]]}, {"site": "O4", "mean": -1.84, "tensor": [[-2.54, -1.12, -0.4], [-0.79, -1.51, -0.29], [-0.7, -0.49, -1.47]]}, {"site": "O5", "mean": -1.87, "tensor": [[-2.9, 0.11, 1.22], [-0.47, -0.97, 0.22], [0.97, 0, -1.74]]}, {"site": "O6", "mean": -1.8, "tensor": [[-1.29, -0.17, 0.03], [-0.08, -1.83, -1.06], [-0.07, -0.7, -2.29]]}]}, "structure": {"cell": {"a": 5.374, "b": 7.079, "c": 7.975, "alpha": 85.67, "beta": 89.52, "gamma": 85}, "sites": [["Ba", "1a", 0, 0, 0], ["Sc", "1b", 0, 0, 0.5], ["Sc", "1e", 0.5, 0.5, 0], ["Se", "2i", 0.0063, 0.5479, 0.735], ["Se", "2i", 0.4766, 0.1992, 0.687], ["O", "2i", 0.0231, 0.7119, 0.5721], ["O", "2i", 0.16, 0.6424, 0.8936], ["O", "2i", 0.2459, 0.9359, 0.2999], ["O", "2i", 0.2744, 0.03, 0.6782], ["O", "2i", 0.2976, 0.4155, 0.2095], ["O", "2i", 0.4368, 0.241, 0.895]], "relaxed_in": "r²SCAN", "starting_structure": "a calculated one from the Open Quantum Materials Database"}, "ground_state": {"method": "r²SCAN", "program": "dft", "energy_above_hull_meV_per_atom": 0, "magnetic_order": "none"}, "notes_on_the_results": {"notes": ["The field's k-mesh was a little too coarse. So HSE06's response is corrected by two thirds of the change that r²SCAN shows from that mesh to a converged one, since HSE06's electronic permittivity changed by about that share in our tests. Uncorrected, the mean electronic permittivity is 3.13."]}, "run_times": {"this_property": ["HSE06 single point (19 atoms, 8 k-points): 14 s on 16 vCPUs (AMD EPYC).", "HSE06 DFPT permittivity and Born charges with their ground state (19 atoms, 8 k-points): 7.6 min on 16 vCPUs (AMD EPYC).", "r²SCAN DFPT permittivity and Born charges with their ground state (19 atoms, 8 k-points): 44 s on 16 vCPUs (AMD EPYC).", "r²SCAN DFPT permittivity and Born charges with their ground state (19 atoms, 36 k-points, further k-points of its own for the field's response): 24 s on 16 vCPUs (AMD EPYC).", "Together these used 2.4 vCPU-hours."]}}